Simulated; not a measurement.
{"series": "Quadrupole couplings: oxygen vacancies in amorphous In–Ga–Zn oxide (In:Ga:Zn = 2:1:2)", "what_changes": "the site", "about": "These values are gathered from the members' own records, and the series may have further members that aren't given here. A pair of members is compared in the methods that have both. The methods disagree on it if two put it in opposite orders, each by more than any stated margin, and it's otherwise too close to tell if one is within that margin. Signs are counted likewise. A percentage is null where the mean size is within the margin. Agreement between methods doesn't show that they're right.", "quantities": [{"quantity": "the size of ¹¹⁵In's C_Q at a metal with a share of the trapped electrons at charge 0, in MHz", "methods_and_checks": ["Plane-wave PAW DFT in VASP 6.6.1, with the potentials In_d, Ga_d_GW, Zn, O and H, at 450 eV, in a periodic amorphous cell of about 72 metal atoms, made self-consistent at the one k-point (¼, ¼, ¼). Each run begins with a rough one in PBEsol, which in a charged cell gives a BRMIX warning, as it starts from neutral atoms. Every run is a single point at a structure that r²SCAN relaxed in our DFT code, in a cell that a learned potential had quenched. A defect's structure is a minimum from a search about one site. It needn't be the lowest there, nor its charge the stable one. The cell has one defect for about 100 O, and a uniform background cancels any charge. Its O are matched to the perfect film's by the least movement, which also names any vacant site, and a distance from the defect is from the nearest of that site and its H. r²SCAN and LAK are meta-GGAs, and HSE06 is a screened hybrid. A quadrupole coupling, as NMR sees it, is C_Q = eQV_zz/h, where V_zz is the largest principal value in size of the electric field gradient at the nucleus, with the atoms at rest and no spin. η is that tensor's asymmetry, from 0 to 1, and near 1 the sign of C_Q means little. Q is 2.85783 for ²H, −25.58 for ¹⁷O, 772 for ¹¹⁵In, 107 for ⁷¹Ga and 122 for ⁶⁷Zn, in mb (Pyykkö, Mol. Phys. 116, 1328, 2018), the last good to 8%. The cores are frozen, so their polarisation is left out. The atoms described are any H, any hydroxyl's O, the nearest metal to any H on metal and, where electrons are trapped, the nearby metal or pair of metals whose spheres gain most s electrons in r²SCAN. Beside an H, those must also match the metals that hold the electrons in our DFT code. If that leaves no O or no metal, the most changed one is added, which is that within 4 Å whose 1s level the defect moves most, up or down. Against PySCF's r²SCAN with all electrons in 11 small molecules, the gradients at In, Ga and Zn were on average 10 to 12% too small with the usual potentials, and 2 to 4% with semicore ones, which free the next s and p shells. With either they were about 4% too small at O, and 3% too large at H. In four cells of amorphous InGaZnO₄, semicore potentials raised In's by 10%, Ga's by 9% and Zn's by 4%. No value here is corrected for that. In five defects' cells with the usual potentials, a cutoff of 600 eV or four k-points moved an element's in r²SCAN by under 1% on average. No larger cell was tried, and no second code has repeated a film. Against seven measured couplings of Zn, Ga and O in crystalline oxides and hydroxides, r²SCAN's median miss was 20%, which misses our bar of 15%, LAK's 20% and HSE06's 18%. r²SCAN's were 20 to 26% too small at three Ga, 43% at the one Zn, and up to 17% too large at three O. With semicore potentials, which we tried afterwards, its median miss was 18%. We found none at In or H, or in a film."], "members": [{"member": "cell 1, site 73, In 2 (4 O)"}, {"member": "cell 1, site 77, In 18 (4 O)"}, {"member": "cell 1, site 77, In 7 (4 O)"}, {"member": "cell 1, site 93, In 6 (3 O)", "note": "Its form is shallow in r²SCAN, and may ionise in a larger cell.", "r²SCAN": 307.0, "LAK": 308.0, "HSE06": 324.0}, {"member": "cell 2, site 87, In 22 (4 O)", "r²SCAN": 82.0, "LAK": 79.0, "HSE06": 83.0}, {"member": "cell 2, site 93, In 24 (5 O)"}, {"member": "cell 3, site 116, In 21 (4 O)", "LAK": 159.0, "HSE06": 161.0}, {"note": "Its form is shallow in r²SCAN, and may ionise in a larger cell.", "r²SCAN": 368.0, "LAK": 374.0, "HSE06": 394.0}, {"note": "Its form is shallow in r²SCAN, and may ionise in a larger cell.", "HSE06": 150.0}, {"member": "cell 4, site 93, In 19 (4 O)", "r²SCAN": 192.0, "LAK": 187.0, "HSE06": 203.0}, {"r²SCAN": 263.0, "LAK": 265.0, "HSE06": 284.0}, {"member": "cell 6, site 137, In 13 (4 O)", "note": "Its form is shallow in r²SCAN, and may ionise in a larger cell.", "r²SCAN": 72.0, "LAK": 78.0}, {"member": "cell 6, site 78, In 5 (4 O)", "r²SCAN": 283.0, "LAK": 293.0}, {"member": "cell 6, site 87, In 0 (4 O)", "r²SCAN": 176.0, "LAK": 192.0, "HSE06": 192.0}, {"member": "cell 7, site 105, In 3 (4 O)", "note": "Its form is shallow in r²SCAN, and may ionise in a larger cell.", "r²SCAN": 191.0, "LAK": 201.0}, {"member": "cell 7, site 71, In 26 (4 O)"}, {"member": "cell 7, site 71, In 6 (5 O)"}]}, {"quantity": "the size of ¹⁷O's C_Q at the most changed O within 4 Å at charge +2, in MHz", "methods_and_checks": ["Plane-wave PAW DFT in VASP 6.6.1, with the potentials In_d, Ga_d_GW, Zn, O and H, at 450 eV, in a periodic amorphous cell of about 72 metal atoms, made self-consistent at the one k-point (¼, ¼, ¼). Each run begins with a rough one in PBEsol, which in a charged cell gives a BRMIX warning, as it starts from neutral atoms. Every run is a single point at a structure that r²SCAN relaxed in our DFT code, in a cell that a learned potential had quenched. A defect's structure is a minimum from a search about one site. It needn't be the lowest there, nor its charge the stable one. The cell has one defect for about 100 O, and a uniform background cancels any charge. Its O are matched to the perfect film's by the least movement, which also names any vacant site, and a distance from the defect is from the nearest of that site and its H. r²SCAN and LAK are meta-GGAs, and HSE06 is a screened hybrid. A quadrupole coupling, as NMR sees it, is C_Q = eQV_zz/h, where V_zz is the largest principal value in size of the electric field gradient at the nucleus, with the atoms at rest and no spin. η is that tensor's asymmetry, from 0 to 1, and near 1 the sign of C_Q means little. Q is 2.85783 for ²H, −25.58 for ¹⁷O, 772 for ¹¹⁵In, 107 for ⁷¹Ga and 122 for ⁶⁷Zn, in mb (Pyykkö, Mol. Phys. 116, 1328, 2018), the last good to 8%. The cores are frozen, so their polarisation is left out. The atoms described are any H, any hydroxyl's O, the nearest metal to any H on metal and, where electrons are trapped, the nearby metal or pair of metals whose spheres gain most s electrons in r²SCAN. Beside an H, those must also match the metals that hold the electrons in our DFT code. If that leaves no O or no metal, the most changed one is added, which is that within 4 Å whose 1s level the defect moves most, up or down. Against PySCF's r²SCAN with all electrons in 11 small molecules, the gradients at In, Ga and Zn were on average 10 to 12% too small with the usual potentials, and 2 to 4% with semicore ones, which free the next s and p shells. With either they were about 4% too small at O, and 3% too large at H. In four cells of amorphous InGaZnO₄, semicore potentials raised In's by 10%, Ga's by 9% and Zn's by 4%. No value here is corrected for that. In five defects' cells with the usual potentials, a cutoff of 600 eV or four k-points moved an element's in r²SCAN by under 1% on average. No larger cell was tried, and no second code has repeated a film. Against seven measured couplings of Zn, Ga and O in crystalline oxides and hydroxides, r²SCAN's median miss was 20%, which misses our bar of 15%, LAK's 20% and HSE06's 18%. r²SCAN's were 20 to 26% too small at three Ga, 43% at the one Zn, and up to 17% too large at three O. With semicore potentials, which we tried afterwards, its median miss was 18%. We found none at In or H, or in a film."], "members": [{"LAK": 2.17, "HSE06": 2.35}, {"member": "cell 1, site 77, O 70 (InZn2)", "note": "Its form leaves a lasting rearrangement of the film.", "r²SCAN": 6.09, "LAK": 5.64, "HSE06": 6.35}, {"note": "Its form leaves a lasting rearrangement of the film. Its form lies over another that a wider search found at its site."}, {"member": "cell 1, site 93, O 96 (InZn2)", "r²SCAN": 3.07, "LAK": 2.79, "HSE06": 3.29}, {"member": "cell 2, site 106, O 91 (In2Zn2)", "r²SCAN": 3.01, "LAK": 2.76, "HSE06": 3.17}, {"member": "cell 2, site 87, O 102 (InGaZn)", "note": "Its form lies over another that a wider search found at its site.", "r²SCAN": 5.22, "LAK": 4.83}, {"member": "cell 2, site 87, from a later search, O 87 (In3Zn)", "note": "Its form leaves a lasting rearrangement of the film.", "r²SCAN": 1.49, "LAK": 1.27, "HSE06": 1.75}, {"member": "cell 2, site 93, O 128 (In2Ga)", "note": "Its form leaves a lasting rearrangement of the film.", "r²SCAN": 3.9, "LAK": 3.63, "HSE06": 4.13}, {"member": "cell 2, site 97, O 80 (In2GaZn)", "note": "Its form lies over another that a wider search found at its site.", "r²SCAN": 3.14, "LAK": 2.98, "HSE06": 3.3}, {"member": "cell 2, site 97, from a later search, O 97 (In2GaZn)", "r²SCAN": 2.75, "LAK": 2.6, "HSE06": 2.9}, {"r²SCAN": 4.12, "LAK": 3.93, "HSE06": 4.29}, {"member": "cell 3, site 116, O 86 (In4)", "r²SCAN": 1.62, "LAK": 1.47, "HSE06": 1.72}, {"r²SCAN": 6.18, "LAK": 5.72, "HSE06": 6.45}, {"member": "cell 3, site 75, O 74 (InGa2)", "r²SCAN": 4.23, "LAK": 4.03, "HSE06": 4.35}, {"note": "Its form leaves a lasting rearrangement of the film.", "LAK": 2.31, "HSE06": 2.81}, {"r²SCAN": 2.46, "LAK": 2.29, "HSE06": 2.6}, {"note": "Its form lies over another that a wider search found at its site.", "r²SCAN": 5.49, "LAK": 5.19, "HSE06": 5.7}, {"member": "cell 4, site 93, O 83 (GaZn2)", "note": "Its form leaves a lasting rearrangement of the film.", "r²SCAN": 4.61, "LAK": 4.37}, {"member": "cell 5, site 114, O 122 (InGa2Zn)", "note": "Its form leaves a lasting rearrangement of the film. Its form lies over another that a wider search found at its site.", "r²SCAN": 5.3, "LAK": 5.25, "HSE06": 5.35}, {"member": "cell 5, site 114, from a later search, O 100 (In2Zn2)", "note": "Its form lies over another that a wider search found at its site.", "r²SCAN": 3.71, "LAK": 3.44, "HSE06": 3.96}, {"member": "cell 5, site 126, O 79 (InGaZn)", "r²SCAN": 4.23, "LAK": 3.9, "HSE06": 4.45}, {"note": "Its form leaves a lasting rearrangement of the film. Its form lies over another that a wider search found at its site."}, {"member": "cell 5, site 159, O 92 (In3Zn)", "r²SCAN": 2.22, "LAK": 2.17, "HSE06": 2.28}, {"r²SCAN": 6.11, "LAK": 5.6, "HSE06": 6.36}, {"member": "cell 6, site 137, O 154 (InGaZn2)", "note": "Its form leaves a lasting rearrangement of the film.", "r²SCAN": 1.95, "LAK": 1.93, "HSE06": 2.03}, {"r²SCAN": 4.45, "LAK": 4.12, "HSE06": 4.68}, {"member": "cell 6, site 87, O 76 (In2GaZn)", "note": "Its form leaves a lasting rearrangement of the film.", "r²SCAN": 3.0, "LAK": 2.78, "HSE06": 3.15}, {"member": "cell 7, site 105, O 102 (In2Zn2)", "r²SCAN": 2.28, "LAK": 2.19, "HSE06": 2.36}, {"member": "cell 7, site 113, O 83 (InGaZn2)", "note": "Its form leaves a lasting rearrangement of the film.", "r²SCAN": 1.71, "LAK": 1.71}, {"member": "cell 7, site 159, O 108 (In2GaZn)", "r²SCAN": 2.64, "LAK": 2.52, "HSE06": 2.78}, {"member": "cell 7, site 71, O 96 (In2Ga)", "note": "Its form leaves a lasting rearrangement of the film.", "r²SCAN": 2.63, "LAK": 2.51, "HSE06": 2.69}]}, {"quantity": "the size of ¹⁷O's C_Q at the most changed O within 4 Å at charge 0, in MHz", "methods_and_checks": ["Plane-wave PAW DFT in VASP 6.6.1, with the potentials In_d, Ga_d_GW, Zn, O and H, at 450 eV, in a periodic amorphous cell of about 72 metal atoms, made self-consistent at the one k-point (¼, ¼, ¼). Each run begins with a rough one in PBEsol, which in a charged cell gives a BRMIX warning, as it starts from neutral atoms. Every run is a single point at a structure that r²SCAN relaxed in our DFT code, in a cell that a learned potential had quenched. A defect's structure is a minimum from a search about one site. It needn't be the lowest there, nor its charge the stable one. The cell has one defect for about 100 O, and a uniform background cancels any charge. Its O are matched to the perfect film's by the least movement, which also names any vacant site, and a distance from the defect is from the nearest of that site and its H. r²SCAN and LAK are meta-GGAs, and HSE06 is a screened hybrid. A quadrupole coupling, as NMR sees it, is C_Q = eQV_zz/h, where V_zz is the largest principal value in size of the electric field gradient at the nucleus, with the atoms at rest and no spin. η is that tensor's asymmetry, from 0 to 1, and near 1 the sign of C_Q means little. Q is 2.85783 for ²H, −25.58 for ¹⁷O, 772 for ¹¹⁵In, 107 for ⁷¹Ga and 122 for ⁶⁷Zn, in mb (Pyykkö, Mol. Phys. 116, 1328, 2018), the last good to 8%. The cores are frozen, so their polarisation is left out. The atoms described are any H, any hydroxyl's O, the nearest metal to any H on metal and, where electrons are trapped, the nearby metal or pair of metals whose spheres gain most s electrons in r²SCAN. Beside an H, those must also match the metals that hold the electrons in our DFT code. If that leaves no O or no metal, the most changed one is added, which is that within 4 Å whose 1s level the defect moves most, up or down. Against PySCF's r²SCAN with all electrons in 11 small molecules, the gradients at In, Ga and Zn were on average 10 to 12% too small with the usual potentials, and 2 to 4% with semicore ones, which free the next s and p shells. With either they were about 4% too small at O, and 3% too large at H. In four cells of amorphous InGaZnO₄, semicore potentials raised In's by 10%, Ga's by 9% and Zn's by 4%. No value here is corrected for that. In five defects' cells with the usual potentials, a cutoff of 600 eV or four k-points moved an element's in r²SCAN by under 1% on average. No larger cell was tried, and no second code has repeated a film. Against seven measured couplings of Zn, Ga and O in crystalline oxides and hydroxides, r²SCAN's median miss was 20%, which misses our bar of 15%, LAK's 20% and HSE06's 18%. r²SCAN's were 20 to 26% too small at three Ga, 43% at the one Zn, and up to 17% too large at three O. With semicore potentials, which we tried afterwards, its median miss was 18%. We found none at In or H, or in a film."], "members": [{"note": "Its form is shallow in r²SCAN, and may ionise in a larger cell.", "r²SCAN": 2.38, "LAK": 2.23, "HSE06": 2.58}, {"member": "cell 2, site 106, O 91 (In2Zn2)", "r²SCAN": 2.62, "LAK": 2.45, "HSE06": 2.74}, {"member": "cell 2, site 87, O 71 (InGaZn2)", "r²SCAN": 0.67, "LAK": 0.63, "HSE06": 0.68}, {"r²SCAN": 4.2, "LAK": 4.0, "HSE06": 4.35}, {"r²SCAN": 3.45, "LAK": 3.3, "HSE06": 3.62}, {"r²SCAN": 4.03, "LAK": 3.75, "HSE06": 4.2}, {"r²SCAN": 3.25, "LAK": 3.16, "HSE06": 3.3}, {"r²SCAN": 1.72, "LAK": 1.66}, {"member": "cell 3, site 75, O 127 (In2Zn)", "r²SCAN": 4.99}, {"note": "Its form is shallow in r²SCAN, and may ionise in a larger cell.", "r²SCAN": 3.64, "LAK": 3.46, "HSE06": 3.78}, {"note": "Its form is shallow in r²SCAN, and may ionise in a larger cell.", "r²SCAN": 4.65, "LAK": 4.36, "HSE06": 4.83}, {"member": "cell 4, site 93, O 85 (InZn2)", "r²SCAN": 4.46, "LAK": 4.12, "HSE06": 4.71}, {"member": "cell 5, site 114, O 71 (In2GaZn)", "note": "Its form leaves a lasting rearrangement of the film.", "r²SCAN": 2.07, "LAK": 1.96, "HSE06": 2.2}, {"r²SCAN": 1.84, "HSE06": 1.87}, {"member": "cell 5, site 159, O 110 (GaZn4)", "r²SCAN": 2.91, "LAK": 2.78, "HSE06": 3.03}, {"r²SCAN": 5.05, "HSE06": 5.27}, {"member": "cell 6, site 137, O 127 (InGa2)", "note": "Its form is shallow in r²SCAN, and may ionise in a larger cell.", "r²SCAN": 5.32, "LAK": 4.89, "HSE06": 5.53}, {"r²SCAN": 3.92, "LAK": 3.69, "HSE06": 4.08}, {"member": "cell 6, site 87, O 76 (In2GaZn)", "r²SCAN": 2.92, "LAK": 2.77, "HSE06": 3.06}, {"member": "cell 7, site 105, O 127 (GaZn2)", "note": "Its form is shallow in r²SCAN, and may ionise in a larger cell.", "r²SCAN": 4.61, "LAK": 4.22, "HSE06": 4.82}, {"member": "cell 7, site 113, O 119 (In2Ga)", "LAK": 5.03, "HSE06": 5.69}, {"member": "cell 7, site 159, O 126 (In2Ga)", "r²SCAN": 3.85, "LAK": 3.56, "HSE06": 4.03}, {"member": "cell 7, site 71, O 86 (In2GaZn)", "r²SCAN": 3.39, "LAK": 3.22, "HSE06": 3.57}]}, {"quantity": "the size of ⁶⁷Zn's C_Q at the most changed metal within 4 Å at charge +2, in MHz", "methods_and_checks": ["Plane-wave PAW DFT in VASP 6.6.1, with the potentials In_d, Ga_d_GW, Zn, O and H, at 450 eV, in a periodic amorphous cell of about 72 metal atoms, made self-consistent at the one k-point (¼, ¼, ¼). Each run begins with a rough one in PBEsol, which in a charged cell gives a BRMIX warning, as it starts from neutral atoms. Every run is a single point at a structure that r²SCAN relaxed in our DFT code, in a cell that a learned potential had quenched. A defect's structure is a minimum from a search about one site. It needn't be the lowest there, nor its charge the stable one. The cell has one defect for about 100 O, and a uniform background cancels any charge. Its O are matched to the perfect film's by the least movement, which also names any vacant site, and a distance from the defect is from the nearest of that site and its H. r²SCAN and LAK are meta-GGAs, and HSE06 is a screened hybrid. A quadrupole coupling, as NMR sees it, is C_Q = eQV_zz/h, where V_zz is the largest principal value in size of the electric field gradient at the nucleus, with the atoms at rest and no spin. η is that tensor's asymmetry, from 0 to 1, and near 1 the sign of C_Q means little. Q is 2.85783 for ²H, −25.58 for ¹⁷O, 772 for ¹¹⁵In, 107 for ⁷¹Ga and 122 for ⁶⁷Zn, in mb (Pyykkö, Mol. Phys. 116, 1328, 2018), the last good to 8%. The cores are frozen, so their polarisation is left out. The atoms described are any H, any hydroxyl's O, the nearest metal to any H on metal and, where electrons are trapped, the nearby metal or pair of metals whose spheres gain most s electrons in r²SCAN. Beside an H, those must also match the metals that hold the electrons in our DFT code. If that leaves no O or no metal, the most changed one is added, which is that within 4 Å whose 1s level the defect moves most, up or down. Against PySCF's r²SCAN with all electrons in 11 small molecules, the gradients at In, Ga and Zn were on average 10 to 12% too small with the usual potentials, and 2 to 4% with semicore ones, which free the next s and p shells. With either they were about 4% too small at O, and 3% too large at H. In four cells of amorphous InGaZnO₄, semicore potentials raised In's by 10%, Ga's by 9% and Zn's by 4%. No value here is corrected for that. In five defects' cells with the usual potentials, a cutoff of 600 eV or four k-points moved an element's in r²SCAN by under 1% on average. No larger cell was tried, and no second code has repeated a film. Against seven measured couplings of Zn, Ga and O in crystalline oxides and hydroxides, r²SCAN's median miss was 20%, which misses our bar of 15%, LAK's 20% and HSE06's 18%. r²SCAN's were 20 to 26% too small at three Ga, 43% at the one Zn, and up to 17% too large at three O. With semicore potentials, which we tried afterwards, its median miss was 18%. We found none at In or H, or in a film."], "members": [{"member": "cell 1, site 73, Zn 68 (4 O)", "r²SCAN": 25.8, "LAK": 26.6, "HSE06": 26.3}, {"member": "cell 1, site 81, Zn 57 (4 O)", "note": "Its form leaves a lasting rearrangement of the film. Its form lies over another that a wider search found at its site."}, {"member": "cell 1, site 93, Zn 44 (4 O)", "LAK": 20.9, "HSE06": 21.7}, {"member": "cell 2, site 106, Zn 58 (4 O)", "r²SCAN": 18.3, "LAK": 18.6, "HSE06": 19.0}, {"member": "cell 2, site 87, from a later search, Zn 60 (4 O)", "note": "Its form leaves a lasting rearrangement of the film.", "r²SCAN": 25.8, "LAK": 26.3, "HSE06": 25.9}, {"member": "cell 4, site 93, Zn 42 (4 O)", "note": "Its form leaves a lasting rearrangement of the film.", "r²SCAN": 20.2, "HSE06": 20.8}, {"r²SCAN": 51.8, "LAK": 52.6, "HSE06": 52.0}, {"member": "cell 6, site 137, Zn 53 (4 O)", "note": "Its form leaves a lasting rearrangement of the film.", "r²SCAN": 29.2, "LAK": 29.3, "HSE06": 30.8}, {"member": "cell 6, site 78, Zn 68 (3 O)", "r²SCAN": 52.2, "LAK": 52.8, "HSE06": 53.2}, {"member": "cell 7, site 105, Zn 42 (3 O)", "r²SCAN": 48.2, "LAK": 48.8, "HSE06": 49.1}, {"member": "cell 7, site 113, Zn 44 (4 O)", "note": "Its form leaves a lasting rearrangement of the film.", "r²SCAN": 22.7, "LAK": 23.1, "HSE06": 23.1}, {"member": "cell 7, site 159, Zn 69 (4 O)", "LAK": 18.2, "HSE06": 18.9}]}, {"quantity": "the size of ¹¹⁵In's C_Q at the most changed metal within 4 Å at charge +2, in MHz", "methods_and_checks": ["Plane-wave PAW DFT in VASP 6.6.1, with the potentials In_d, Ga_d_GW, Zn, O and H, at 450 eV, in a periodic amorphous cell of about 72 metal atoms, made self-consistent at the one k-point (¼, ¼, ¼). Each run begins with a rough one in PBEsol, which in a charged cell gives a BRMIX warning, as it starts from neutral atoms. Every run is a single point at a structure that r²SCAN relaxed in our DFT code, in a cell that a learned potential had quenched. A defect's structure is a minimum from a search about one site. It needn't be the lowest there, nor its charge the stable one. The cell has one defect for about 100 O, and a uniform background cancels any charge. Its O are matched to the perfect film's by the least movement, which also names any vacant site, and a distance from the defect is from the nearest of that site and its H. r²SCAN and LAK are meta-GGAs, and HSE06 is a screened hybrid. A quadrupole coupling, as NMR sees it, is C_Q = eQV_zz/h, where V_zz is the largest principal value in size of the electric field gradient at the nucleus, with the atoms at rest and no spin. η is that tensor's asymmetry, from 0 to 1, and near 1 the sign of C_Q means little. Q is 2.85783 for ²H, −25.58 for ¹⁷O, 772 for ¹¹⁵In, 107 for ⁷¹Ga and 122 for ⁶⁷Zn, in mb (Pyykkö, Mol. Phys. 116, 1328, 2018), the last good to 8%. The cores are frozen, so their polarisation is left out. The atoms described are any H, any hydroxyl's O, the nearest metal to any H on metal and, where electrons are trapped, the nearby metal or pair of metals whose spheres gain most s electrons in r²SCAN. Beside an H, those must also match the metals that hold the electrons in our DFT code. If that leaves no O or no metal, the most changed one is added, which is that within 4 Å whose 1s level the defect moves most, up or down. Against PySCF's r²SCAN with all electrons in 11 small molecules, the gradients at In, Ga and Zn were on average 10 to 12% too small with the usual potentials, and 2 to 4% with semicore ones, which free the next s and p shells. With either they were about 4% too small at O, and 3% too large at H. In four cells of amorphous InGaZnO₄, semicore potentials raised In's by 10%, Ga's by 9% and Zn's by 4%. No value here is corrected for that. In five defects' cells with the usual potentials, a cutoff of 600 eV or four k-points moved an element's in r²SCAN by under 1% on average. No larger cell was tried, and no second code has repeated a film. Against seven measured couplings of Zn, Ga and O in crystalline oxides and hydroxides, r²SCAN's median miss was 20%, which misses our bar of 15%, LAK's 20% and HSE06's 18%. r²SCAN's were 20 to 26% too small at three Ga, 43% at the one Zn, and up to 17% too large at three O. With semicore potentials, which we tried afterwards, its median miss was 18%. We found none at In or H, or in a film."], "members": [{"member": "cell 1, site 77, In 7 (4 O)", "note": "Its form leaves a lasting rearrangement of the film.", "r²SCAN": 635.0, "LAK": 623.0, "HSE06": 675.0}, {"member": "cell 2, site 87, In 15 (6 O)", "note": "Its form lies over another that a wider search found at its site.", "r²SCAN": 270.0, "LAK": 267.0, "HSE06": 286.0}, {"member": "cell 2, site 93, In 24 (5 O)", "note": "Its form leaves a lasting rearrangement of the film.", "r²SCAN": 229.0, "LAK": 226.0, "HSE06": 241.0}, {"member": "cell 2, site 97, In 1 (5 O)", "note": "Its form lies over another that a wider search found at its site.", "r²SCAN": 321.0, "LAK": 317.0, "HSE06": 342.0}, {"member": "cell 2, site 97, from a later search, In 1 (4 O)", "r²SCAN": 446.0, "LAK": 441.0, "HSE06": 474.0}, {"r²SCAN": 295.0, "LAK": 293.0, "HSE06": 321.0}, {"member": "cell 3, site 116, In 24 (4 O)", "r²SCAN": 231.0, "LAK": 227.0, "HSE06": 243.0}, {"r²SCAN": 377.0, "LAK": 374.0, "HSE06": 404.0}, {"note": "Its form leaves a lasting rearrangement of the film.", "r²SCAN": 283.0, "LAK": 280.0, "HSE06": 300.0}, {"r²SCAN": 223.0, "LAK": 218.0, "HSE06": 235.0}, {"member": "cell 5, site 126, In 20 (4 O)", "r²SCAN": 307.0, "LAK": 302.0, "HSE06": 327.0}, {"note": "Its form leaves a lasting rearrangement of the film. Its form lies over another that a wider search found at its site."}, {"member": "cell 5, site 159, In 8 (4 O)", "r²SCAN": 398.0, "LAK": 389.0, "HSE06": 420.0}, {"member": "cell 6, site 87, In 12 (5 O)", "note": "Its form leaves a lasting rearrangement of the film.", "r²SCAN": 262.0, "LAK": 260.0, "HSE06": 280.0}, {"member": "cell 7, site 71, In 6 (5 O)", "note": "Its form leaves a lasting rearrangement of the film.", "r²SCAN": 353.0, "LAK": 349.0, "HSE06": 377.0}]}, {"quantity": "the size of ⁶⁷Zn's C_Q at a metal with a share of the trapped electrons at charge 0, in MHz", "methods_and_checks": ["Plane-wave PAW DFT in VASP 6.6.1, with the potentials In_d, Ga_d_GW, Zn, O and H, at 450 eV, in a periodic amorphous cell of about 72 metal atoms, made self-consistent at the one k-point (¼, ¼, ¼). Each run begins with a rough one in PBEsol, which in a charged cell gives a BRMIX warning, as it starts from neutral atoms. Every run is a single point at a structure that r²SCAN relaxed in our DFT code, in a cell that a learned potential had quenched. A defect's structure is a minimum from a search about one site. It needn't be the lowest there, nor its charge the stable one. The cell has one defect for about 100 O, and a uniform background cancels any charge. Its O are matched to the perfect film's by the least movement, which also names any vacant site, and a distance from the defect is from the nearest of that site and its H. r²SCAN and LAK are meta-GGAs, and HSE06 is a screened hybrid. A quadrupole coupling, as NMR sees it, is C_Q = eQV_zz/h, where V_zz is the largest principal value in size of the electric field gradient at the nucleus, with the atoms at rest and no spin. η is that tensor's asymmetry, from 0 to 1, and near 1 the sign of C_Q means little. Q is 2.85783 for ²H, −25.58 for ¹⁷O, 772 for ¹¹⁵In, 107 for ⁷¹Ga and 122 for ⁶⁷Zn, in mb (Pyykkö, Mol. Phys. 116, 1328, 2018), the last good to 8%. The cores are frozen, so their polarisation is left out. The atoms described are any H, any hydroxyl's O, the nearest metal to any H on metal and, where electrons are trapped, the nearby metal or pair of metals whose spheres gain most s electrons in r²SCAN. Beside an H, those must also match the metals that hold the electrons in our DFT code. If that leaves no O or no metal, the most changed one is added, which is that within 4 Å whose 1s level the defect moves most, up or down. Against PySCF's r²SCAN with all electrons in 11 small molecules, the gradients at In, Ga and Zn were on average 10 to 12% too small with the usual potentials, and 2 to 4% with semicore ones, which free the next s and p shells. With either they were about 4% too small at O, and 3% too large at H. In four cells of amorphous InGaZnO₄, semicore potentials raised In's by 10%, Ga's by 9% and Zn's by 4%. No value here is corrected for that. In five defects' cells with the usual potentials, a cutoff of 600 eV or four k-points moved an element's in r²SCAN by under 1% on average. No larger cell was tried, and no second code has repeated a film. Against seven measured couplings of Zn, Ga and O in crystalline oxides and hydroxides, r²SCAN's median miss was 20%, which misses our bar of 15%, LAK's 20% and HSE06's 18%. r²SCAN's were 20 to 26% too small at three Ga, 43% at the one Zn, and up to 17% too large at three O. With semicore potentials, which we tried afterwards, its median miss was 18%. We found none at In or H, or in a film."], "members": [{"member": "cell 1, site 81, Zn 48 (3 O)", "LAK": 21.4, "HSE06": 21.1}, {"member": "cell 1, site 81, Zn 69 (3 O)", "r²SCAN": 14.9, "LAK": 15.3, "HSE06": 15.2}, {"member": "cell 1, site 93, Zn 66 (3 O)", "note": "Its form is shallow in r²SCAN, and may ionise in a larger cell.", "r²SCAN": 19.3, "LAK": 19.6, "HSE06": 20.2}, {"member": "cell 2, site 93, Zn 44 (2 O)", "r²SCAN": 36.5, "LAK": 37.7, "HSE06": 37.0}, {"r²SCAN": 18.7, "LAK": 19.7, "HSE06": 19.7}, {"member": "cell 4, site 93, Zn 68 (3 O)", "r²SCAN": 28.2, "LAK": 28.9, "HSE06": 29.2}, {"member": "cell 5, site 114, Zn 46 (4 O)", "note": "Its form leaves a lasting rearrangement of the film.", "r²SCAN": 10.8, "LAK": 11.8, "HSE06": 11.6}, {"member": "cell 5, site 159, Zn 64 (3 O)", "r²SCAN": 31.0, "LAK": 31.9, "HSE06": 32.1}, {"member": "cell 7, site 113, Zn 66 (3 O)", "r²SCAN": 16.2, "LAK": 16.9, "HSE06": 17.2}, {"member": "cell 7, site 159, Zn 69 (2 O)", "r²SCAN": 43.5, "LAK": 44.2, "HSE06": 44.3}]}, {"quantity": "the size of ⁷¹Ga's C_Q at a metal with a share of the trapped electrons at charge 0, in MHz", "methods_and_checks": ["Plane-wave PAW DFT in VASP 6.6.1, with the potentials In_d, Ga_d_GW, Zn, O and H, at 450 eV, in a periodic amorphous cell of about 72 metal atoms, made self-consistent at the one k-point (¼, ¼, ¼). Each run begins with a rough one in PBEsol, which in a charged cell gives a BRMIX warning, as it starts from neutral atoms. Every run is a single point at a structure that r²SCAN relaxed in our DFT code, in a cell that a learned potential had quenched. A defect's structure is a minimum from a search about one site. It needn't be the lowest there, nor its charge the stable one. The cell has one defect for about 100 O, and a uniform background cancels any charge. Its O are matched to the perfect film's by the least movement, which also names any vacant site, and a distance from the defect is from the nearest of that site and its H. r²SCAN and LAK are meta-GGAs, and HSE06 is a screened hybrid. A quadrupole coupling, as NMR sees it, is C_Q = eQV_zz/h, where V_zz is the largest principal value in size of the electric field gradient at the nucleus, with the atoms at rest and no spin. η is that tensor's asymmetry, from 0 to 1, and near 1 the sign of C_Q means little. Q is 2.85783 for ²H, −25.58 for ¹⁷O, 772 for ¹¹⁵In, 107 for ⁷¹Ga and 122 for ⁶⁷Zn, in mb (Pyykkö, Mol. Phys. 116, 1328, 2018), the last good to 8%. The cores are frozen, so their polarisation is left out. The atoms described are any H, any hydroxyl's O, the nearest metal to any H on metal and, where electrons are trapped, the nearby metal or pair of metals whose spheres gain most s electrons in r²SCAN. Beside an H, those must also match the metals that hold the electrons in our DFT code. If that leaves no O or no metal, the most changed one is added, which is that within 4 Å whose 1s level the defect moves most, up or down. Against PySCF's r²SCAN with all electrons in 11 small molecules, the gradients at In, Ga and Zn were on average 10 to 12% too small with the usual potentials, and 2 to 4% with semicore ones, which free the next s and p shells. With either they were about 4% too small at O, and 3% too large at H. In four cells of amorphous InGaZnO₄, semicore potentials raised In's by 10%, Ga's by 9% and Zn's by 4%. No value here is corrected for that. In five defects' cells with the usual potentials, a cutoff of 600 eV or four k-points moved an element's in r²SCAN by under 1% on average. No larger cell was tried, and no second code has repeated a film. Against seven measured couplings of Zn, Ga and O in crystalline oxides and hydroxides, r²SCAN's median miss was 20%, which misses our bar of 15%, LAK's 20% and HSE06's 18%. r²SCAN's were 20 to 26% too small at three Ga, 43% at the one Zn, and up to 17% too large at three O. With semicore potentials, which we tried afterwards, its median miss was 18%. We found none at In or H, or in a film."], "members": [{"member": "cell 2, site 106, Ga 30 (3 O)", "r²SCAN": 15.6, "LAK": 16.4, "HSE06": 16.4}, {"member": "cell 2, site 106, Ga 38 (3 O)", "r²SCAN": 13.7, "LAK": 14.0}, {"member": "cell 2, site 87, Ga 35 (4 O)", "r²SCAN": 12.1, "LAK": 11.3, "HSE06": 12.1}, {"member": "cell 2, site 97, Ga 32 (4 O)", "r²SCAN": 22.1, "LAK": 23.3, "HSE06": 23.0}, {"r²SCAN": 14.0, "LAK": 15.5, "HSE06": 14.6}, {"member": "cell 3, site 116, Ga 41 (3 O)", "r²SCAN": 19.4, "LAK": 21.1, "HSE06": 20.3}, {"member": "cell 3, site 75, Ga 31 (3 O)", "r²SCAN": 20.2, "LAK": 21.7, "HSE06": 20.9}, {"member": "cell 3, site 75, Ga 34 (3 O)", "r²SCAN": 21.0, "LAK": 21.8, "HSE06": 21.7}, {"note": "Its form is shallow in r²SCAN, and may ionise in a larger cell.", "r²SCAN": 22.4, "LAK": 24.9, "HSE06": 24.1}, {"member": "cell 5, site 114, Ga 33 (3 O)", "note": "Its form leaves a lasting rearrangement of the film.", "r²SCAN": 22.6, "LAK": 24.6, "HSE06": 23.9}, {"r²SCAN": 10.3, "LAK": 11.0, "HSE06": 10.8}, {"member": "cell 5, site 159, Ga 29 (3 O)", "r²SCAN": 18.5, "LAK": 19.5, "HSE06": 19.7}, {"member": "cell 7, site 113, Ga 41 (3 O)", "r²SCAN": 23.8, "LAK": 24.9, "HSE06": 25.4}, {"member": "cell 7, site 159, Ga 34 (3 O)", "r²SCAN": 14.8, "LAK": 16.1, "HSE06": 15.7}]}, {"quantity": "the size of ⁷¹Ga's C_Q at the most changed metal within 4 Å at charge +2, in MHz", "methods_and_checks": ["Plane-wave PAW DFT in VASP 6.6.1, with the potentials In_d, Ga_d_GW, Zn, O and H, at 450 eV, in a periodic amorphous cell of about 72 metal atoms, made self-consistent at the one k-point (¼, ¼, ¼). Each run begins with a rough one in PBEsol, which in a charged cell gives a BRMIX warning, as it starts from neutral atoms. Every run is a single point at a structure that r²SCAN relaxed in our DFT code, in a cell that a learned potential had quenched. A defect's structure is a minimum from a search about one site. It needn't be the lowest there, nor its charge the stable one. The cell has one defect for about 100 O, and a uniform background cancels any charge. Its O are matched to the perfect film's by the least movement, which also names any vacant site, and a distance from the defect is from the nearest of that site and its H. r²SCAN and LAK are meta-GGAs, and HSE06 is a screened hybrid. A quadrupole coupling, as NMR sees it, is C_Q = eQV_zz/h, where V_zz is the largest principal value in size of the electric field gradient at the nucleus, with the atoms at rest and no spin. η is that tensor's asymmetry, from 0 to 1, and near 1 the sign of C_Q means little. Q is 2.85783 for ²H, −25.58 for ¹⁷O, 772 for ¹¹⁵In, 107 for ⁷¹Ga and 122 for ⁶⁷Zn, in mb (Pyykkö, Mol. Phys. 116, 1328, 2018), the last good to 8%. The cores are frozen, so their polarisation is left out. The atoms described are any H, any hydroxyl's O, the nearest metal to any H on metal and, where electrons are trapped, the nearby metal or pair of metals whose spheres gain most s electrons in r²SCAN. Beside an H, those must also match the metals that hold the electrons in our DFT code. If that leaves no O or no metal, the most changed one is added, which is that within 4 Å whose 1s level the defect moves most, up or down. Against PySCF's r²SCAN with all electrons in 11 small molecules, the gradients at In, Ga and Zn were on average 10 to 12% too small with the usual potentials, and 2 to 4% with semicore ones, which free the next s and p shells. With either they were about 4% too small at O, and 3% too large at H. In four cells of amorphous InGaZnO₄, semicore potentials raised In's by 10%, Ga's by 9% and Zn's by 4%. No value here is corrected for that. In five defects' cells with the usual potentials, a cutoff of 600 eV or four k-points moved an element's in r²SCAN by under 1% on average. No larger cell was tried, and no second code has repeated a film. Against seven measured couplings of Zn, Ga and O in crystalline oxides and hydroxides, r²SCAN's median miss was 20%, which misses our bar of 15%, LAK's 20% and HSE06's 18%. r²SCAN's were 20 to 26% too small at three Ga, 43% at the one Zn, and up to 17% too large at three O. With semicore potentials, which we tried afterwards, its median miss was 18%. We found none at In or H, or in a film."], "members": [{"member": "cell 3, site 75, Ga 34 (4 O)", "r²SCAN": 34.9, "LAK": 35.0, "HSE06": 36.4}, {"note": "Its form lies over another that a wider search found at its site.", "r²SCAN": 18.2, "LAK": 18.2, "HSE06": 18.9}, {"member": "cell 5, site 114, Ga 37 (4 O)", "note": "Its form leaves a lasting rearrangement of the film. Its form lies over another that a wider search found at its site.", "r²SCAN": 19.7, "LAK": 19.7, "HSE06": 20.3}, {"member": "cell 5, site 114, from a later search, Ga 37 (4 O)", "note": "Its form lies over another that a wider search found at its site.", "r²SCAN": 18.1, "HSE06": 18.6}]}]}